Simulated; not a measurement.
{"guest": "H", "face": "ZrSi₂(021)", "about": "H on the face and between the atoms under it. That bears on whether it gathers at the face of a growing film of ZrSi2, or is buried in it. The face was cut from the crystal with a = 3.70, b = 14.79, c = 3.67 Å, with Si outermost.", "coverage": "1 H atom in the cell, or 1.6 on each nm²", "method": "Plane-wave PAW DFT in VASP 6.6.1, with its usual datasets at 450 eV. rev-vdW-DF2 made the structures, from the proposals of the learned potential PET-MAD. RPBE, BEEF-vdW and r²SCAN+rVV10 are single points on those, with all lengths scaled to each one's own lattice. The face is an ideal one, in a small cell with no other defect, and energies are electronic unless they say otherwise. The slab is Zr16Si32, 12.2 Å thick with its lowest 16 atoms held, in a cell of 0.61 nm² by 25.7 Å. Its k-mesh is 3×3 for structures and 4×5 shifted for energies, which are extrapolated from a Gaussian smearing of 0.2 eV, and have a dipole correction. The slab's runs have no spin, and each state was tested for a magnet from one start in rev-vdW-DF2. Against rev-vdW-DF2's, lengths are +0.7% in RPBE, +0.0% in BEEF-vdW, -0.2% in r²SCAN+rVV10. A depth is measured from the surface that a ball of radius 4 Å traces as it rolls over the film's nuclei. An atom is on the face where that is negative, shallow down to 2.58 Å, and deep from there to 5.16 Å.", "search": "PET-MAD relaxed 224 starts of the atom, on the face and under it, and found 45 minima that leave the other atoms on their sites. DFT relaxed the lowest few of each zone, and also started in up to three shallow holes where PET-MAD has no minimum. A zone's state is the lowest that ended there. Any structure in which whole planes of the film had slid was set aside, even if lower, since these values are for the unfaulted film. PET-MAD then tried 0 bands between near minima, and 0 pushes of the atom. A top is the highest saddle that DFT converged on the lowest route that was found between two states, and was followed down on both sides. A route may begin at any site on the face whose depth is less than −0.8 Å, since moves along the face are taken to be easier. A lower state or route may exist, and a hop this near the face needn't have the bulk's barrier.", "known_errors": ["Our check against measurements, mostly quoted ones, had only lone atoms in pure metals, with no halogen and only two on a lattice site. It added the interstitials' zero-point energies. For the deepest H's energy against the enthalpy of solution in the bulk, in 14 cases (H), rev-vdW-DF2 was off by a mean 0.11 eV (24% of their mean size), and by 21% in the changes between them, which met our mark. The first figure is 42% in RPBE, 52% in BEEF-vdW and 23% in r²SCAN+rVV10. For the face's state against the deepest, beside the enthalpy of segregation, in 15 cases (C, S, Si and H), rev-vdW-DF2 was off by a mean 0.29 eV (23% of their mean size), and by 56% in the changes between them, which missed our mark. The first figure is 25% in RPBE, 25% in BEEF-vdW and 30% in r²SCAN+rVV10. Those on a lattice site were off by 0.70 eV (50%) and 0.75 eV (79%), against measurements that we had marked beforehand as weak.", "For the barriers against measured ones, most of which are of diffusion in the bulk and were set beside the inner hop's, in 15 cases (C, H, N and O), rev-vdW-DF2 was off by a mean 0.24 eV (18% of their mean size), and by 34% in the changes between them, which missed our mark. The first figure is 17% in RPBE, 19% in BEEF-vdW and 19% in r²SCAN+rVV10.", "In random samples, the differences between a case's states and tops moved by a mean 0.01 eV (1% of their mean size) and at most 0.10 eV, in 174 cases, with two more k-points each way in rev-vdW-DF2. Lone atoms' formation energies then moved by a mean 0.01 eV (1% of their mean size) and at most 0.14 eV, in 171 cases. The Bader charges' grid wasn't tested.", "Our DFT code, a second code with its own datasets, differed on the energies between states and tops by a mean 0.02 eV (1% of their mean size) and at most 0.14 eV, in 122 cases, and in r²SCAN+rVV10 by a mean 0.02 eV (1% of their mean size) and at most 0.15 eV, in 122 cases. It didn't repeat the formation energies.", "On lattice sites, a larger slab moved those differences in rev-vdW-DF2 by a mean 0.11 eV (13% of their mean size) and at most 0.53 eV, in 18 cases, and the formation energies by a mean 0.09 eV (5% of their mean size) and at most 0.59 eV, in 20 cases.", "Between the atoms, a larger slab moved those differences in rev-vdW-DF2 by a mean 0.08 eV (4% of their mean size) and at most 0.37 eV, in 9 cases, and the formation energies by a mean 0.05 eV (4% of their mean size) and at most 0.20 eV, in 9 cases.", "With three times the starts, on the same potential, 1 of 119 states and 1 of 15 tops were new or over 0.05 eV lower."], "states": {"on the face": {"formation_energy_eV": {"from": "½ H2, in the gas", "rev-vdW-DF2": -0.48, "RPBE": -0.37, "BEEF-vdW": -0.4, "r²SCAN+rVV10": -0.57, "range": "0.20 eV, 44% of their mean size", "signs": "agree"}, "in_rev-vdW-DF2": {"depth_Å": -1.49, "height_over_the_clean_face's_outermost_atoms_Å": 0.53, "nearest_neighbours_Å": {"Si": [1.56]}, "bader_charge_e": -0.61, "largest_move_of_a_film_atom_Å": 0.19, "strain_energy_of_the_film_without_its_guests_on_the_structures_mesh_eV": 0.08, "wavenumbers_cm-1": "555 605 1741", "it_and_its_neighbours_Å": "H 0.00 0.00 0.53; Si -1.09 -0.25 -0.57"}}, "shallow": {"formation_energy_eV": {"from": "½ H2, in the gas", "rev-vdW-DF2": 0.34, "RPBE": 0.52, "BEEF-vdW": 0.54, "r²SCAN+rVV10": 0.36, "range": "0.20 eV, 45% of their mean size", "signs": "agree"}, "energy_over_that_on_the_face_eV": {"rev-vdW-DF2": 0.82, "RPBE": 0.89, "BEEF-vdW": 0.94, "r²SCAN+rVV10": 0.93, "range": "0.12 eV, 13% of their mean size", "signs": "agree"}, "in_rev-vdW-DF2": {"depth_Å": 0.65, "height_over_the_clean_face's_outermost_atoms_Å": -1.35, "nearest_neighbours_Å": {"Si": [1.67, 2.11], "Zr": [2.07, 2.07]}, "bader_charge_e": -0.63, "largest_move_of_a_film_atom_Å": 0.24, "strain_energy_of_the_film_without_its_guests_on_the_structures_mesh_eV": 0.16, "wavenumbers_cm-1": "496 1158 1246", "it_and_its_neighbours_Å": "H 0.00 0.00 -1.35; Si 1.20 0.22 -0.20; Zr -1.33 1.59 -1.29; Zr -0.52 -2.01 -1.28; Si -0.75 -0.17 -3.32"}}, "deep": {"formation_energy_eV": {"from": "½ H2, in the gas", "rev-vdW-DF2": 0.65, "RPBE": 0.8, "BEEF-vdW": 0.83, "r²SCAN+rVV10": 0.64, "range": "0.19 eV, 26% of their mean size", "signs": "agree"}, "energy_over_that_on_the_face_eV": {"rev-vdW-DF2": 1.13, "RPBE": 1.16, "BEEF-vdW": 1.23, "r²SCAN+rVV10": 1.21, "range": "0.10 eV, 8% of their mean size", "signs": "agree"}, "in_rev-vdW-DF2": {"depth_Å": 2.98, "height_over_the_clean_face's_outermost_atoms_Å": -3.78, "nearest_neighbours_Å": {"Si": [1.66, 2.04], "Zr": [2.07, 2.07]}, "bader_charge_e": -0.62, "largest_move_of_a_film_atom_Å": 0.16, "strain_energy_of_the_film_without_its_guests_on_the_structures_mesh_eV": 0.17, "wavenumbers_cm-1": "635 1152 1229", "it_and_its_neighbours_Å": "H 0.00 0.00 -3.78; Si 1.60 0.37 -3.60; Si -1.92 -0.43 -3.25; Zr -0.01 -1.89 -4.61; Zr -0.82 1.71 -4.61"}}}, "barriers": {"rates": "By transition-state theory for one atom, at kT/h over the highest in free energy of the top and the two states, with no tunnelling or count of equivalent paths. Only that atom vibrates, harmonically and as in rev-vdW-DF2, with modes under 50 cm⁻¹ raised to that. At a top it has the two modes across its own motion.", "°C": [200, 300, 400], "from the face to the shallow state": {"route": "PET-MAD had no route, so DFT searched from the straight line between the buried state and a near site on the face.", "inward": {"barrier_eV": {"rev-vdW-DF2": 0.83, "RPBE": 0.9, "BEEF-vdW": 0.95, "r²SCAN+rVV10": 0.94, "range": "0.12 eV, 13% of their mean size"}, "rev-vdW-DF2_zero_point_change_to_the_top_eV": -0.01, "rev-vdW-DF2_prefactor_at_300_°C_per_s": "7.4e+12", "log10_rate_constant_per_s": {"rev-vdW-DF2": [4.1, 5.7, 6.8], "RPBE": [3.4, 5.1, 6.2], "BEEF-vdW": [2.9, 4.7, 5.9], "r²SCAN+rVV10": [3.0, 4.7, 5.9], "range": [1.2, 1.0, 0.9]}}, "outward": {"barrier_eV": {"rev-vdW-DF2": 0.01, "RPBE": 0.02, "BEEF-vdW": 0.01, "r²SCAN+rVV10": 0.02, "range": "0.01 eV, of values near zero"}, "rev-vdW-DF2_zero_point_change_to_the_top_eV": -0.01, "rev-vdW-DF2_prefactor_at_300_°C_per_s": "8.3e+12", "log10_rate_constant_per_s": {"rev-vdW-DF2": [12.9, 13.0, 13.0], "RPBE": [12.9, 12.9, 12.9], "BEEF-vdW": [13.0, 13.0, 13.0], "r²SCAN+rVV10": [12.9, 12.9, 12.9], "range": [0.1, 0.1, 0.1]}}, "top_in_rev-vdW-DF2": {"depth_Å": 0.35, "height_over_the_clean_face's_outermost_atoms_Å": -1.05, "nearest_neighbours_Å": {"Si": [1.63], "Zr": [2.05, 2.05]}, "bader_charge_e": -0.67, "largest_move_of_a_film_atom_Å": 0.28, "strain_energy_of_the_film_without_its_guests_on_the_structures_mesh_eV": 0.19, "wavenumbers_cm-1": "1246 1421", "it_and_its_neighbours_Å": "H 0.00 0.00 -1.05; Si 1.36 0.23 -0.18; Zr -1.23 1.62 -1.29; Zr -0.41 -2.00 -1.28"}, "minima_on_its_two_sides_in_rev-vdW-DF2": {"outer": {"is": "on the face", "depth_Å": -0.52, "eV_against_the_top_on_the_structures_mesh": -0.16}, "inner": {"is": "shallow", "depth_Å": 0.65, "eV_against_the_top_on_the_structures_mesh": -0.01}}}, "from the shallow state to the deep state": {"route": "PET-MAD had no route, so DFT searched from the straight line between the two states.", "inward": {"barrier_eV": {"rev-vdW-DF2": 0.53, "RPBE": 0.49, "BEEF-vdW": 0.52, "r²SCAN+rVV10": 0.54, "range": "0.05 eV, 10% of their mean size"}, "rev-vdW-DF2_zero_point_change_to_the_top_eV": -0.03, "rev-vdW-DF2_prefactor_at_300_°C_per_s": "8.7e+12", "log10_rate_constant_per_s": {"rev-vdW-DF2": [7.5, 8.5, 9.2], "RPBE": [8.0, 8.9, 9.5], "BEEF-vdW": [7.6, 8.6, 9.3], "r²SCAN+rVV10": [7.5, 8.5, 9.2], "range": [0.5, 0.4, 0.3]}}, "outward": {"barrier_eV": {"rev-vdW-DF2": 0.23, "RPBE": 0.21, "BEEF-vdW": 0.23, "r²SCAN+rVV10": 0.26, "range": "0.05 eV, 22% of their mean size"}, "rev-vdW-DF2_zero_point_change_to_the_top_eV": -0.04, "rev-vdW-DF2_prefactor_at_300_°C_per_s": "9.7e+12", "log10_rate_constant_per_s": {"rev-vdW-DF2": [10.9, 11.3, 11.6], "RPBE": [11.1, 11.4, 11.7], "BEEF-vdW": [10.8, 11.3, 11.5], "r²SCAN+rVV10": [10.6, 11.0, 11.4], "range": [0.5, 0.4, 0.3]}}, "top_in_rev-vdW-DF2": {"depth_Å": 2.41, "height_over_the_clean_face's_outermost_atoms_Å": -3.29, "nearest_neighbours_Å": {"Si": [1.65], "Zr": [1.95]}, "bader_charge_e": -0.59, "largest_move_of_a_film_atom_Å": 0.2, "strain_energy_of_the_film_without_its_guests_on_the_structures_mesh_eV": 0.18, "wavenumbers_cm-1": "961 1463", "it_and_its_neighbours_Å": "H 0.00 0.00 -3.29; Si 1.30 0.95 -3.65; Zr -0.26 -1.40 -4.62"}, "minima_on_its_two_sides_in_rev-vdW-DF2": {"outer": {"is": "shallow", "depth_Å": 1.99, "eV_against_the_top_on_the_structures_mesh": -0.13}, "inner": {"is": "deep", "depth_Å": 2.98, "eV_against_the_top_on_the_structures_mesh": -0.23}}}}, "run_times": ["rev-vdW-DF2 single points on a crystal at several volumes in VASP (6 atoms): 877 s on 16 vCPUs (AMD EPYC).", "RPBE single points on a crystal at several volumes in VASP (6 atoms): 248 s on 16 vCPUs (Intel Xeon).", "BEEF-vdW single points on a crystal at several volumes in VASP (6 atoms): 932 s on 16 vCPUs (Intel Xeon).", "r²SCAN+rVV10 single points on a crystal at several volumes in VASP (6 atoms): 2,069 s on 16 vCPUs (AMD EPYC).", "a search with the learned potential PET-MAD, 4 runs (48 to 49 atoms): 21 to 158 s each on 16 vCPUs (AMD EPYC, Intel Xeon).", "rev-vdW-DF2 relaxation of a slab in VASP, with the learned potential PET-MAD choosing the steps, 16 runs (48 to 49 atoms): 374 to 1,991 s each on 16 vCPUs (AMD EPYC, Intel Xeon).", "rev-vdW-DF2 single point on a slab in VASP, with Bader's charges by critic2, 7 runs (48 to 49 atoms): 400 to 577 s each on 16 vCPUs (AMD EPYC, Intel Xeon).", "RPBE, BEEF-vdW and r²SCAN+rVV10 single points on a slab in VASP, 6 runs (48 to 49 atoms): 1,363 to 2,486 s each on 16 vCPUs (AMD EPYC, Intel Xeon).", "rev-vdW-DF2 test for spin in VASP (48 atoms): 939 s on 16 vCPUs (AMD EPYC).", "rev-vdW-DF2 test for spin, force constants of a guest, and single point without it in VASP, 5 runs (49 atoms): 990 to 4,862 s each on 16 vCPUs (AMD EPYC, Intel Xeon).", "rev-vdW-DF2 band between two minima in VASP, with the learned potential PET-MAD choosing the steps, 2 runs (49 atoms): 2,251 to 5,413 s each on 32 vCPUs (AMD EPYC).", "rev-vdW-DF2 relaxation of a molecule, and its single points in four functionals, in VASP (2 atoms): 132 s on 16 vCPUs (AMD EPYC)."]}